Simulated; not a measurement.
{"formula": "CuMgVO4", "space_group": "Cmcm", "property": "Bader charges", "method": {"name": "r²SCAN, with Bader's analysis of the density", "program": "our DFT code", "known_error": "In our tests on over 100 crystals, our DFT code's and VASP's mean charges of an element differed by 0.01 e in the median, and by about 0.3 e at most, in perchlorates, where our DFT code's match a calculation with all the electrons."}, "notes": ["Sites are numbered by element in the order of the structure's list, and are given only where an element's atoms differ by 0.05 e or more.", "A Bader charge is not an oxidation state: in a salt it's usually smaller, and in an alloy it also counts how the atoms share the space.", "Our own script averages the atoms' charges, and gives any maximum of the density on a bond between two like atoms of a non-metal or metalloid to those atoms.", "The remaining notes are on the crystal's structure and ground state.", "r²SCAN binds monovalent Cu in oxides too weakly against divalent Cu and the metal, by about 0.1 eV for each Cu atom in our test against measurement. So it makes Cu₂O unstable against CuO and Cu, though the real one is stable.", "r²SCAN puts Cu's and Ag's filled d levels too high, so such a compound's gap is typically 0.8 to 1.5 eV too narrow, and can close."], "values": {"mean_charges_e": {"Cu": 0.83, "Mg": 1.77, "V": 2.21, "O": -1.2}, "charges_of_unlike_sites_e": {"O1": -1.12, "O2": -1.28}, "mean_basin_volumes_Å3": {"Cu": 11.8, "Mg": 4.8, "V": 7.3, "O": 13.2}}, "structure": {"cell": {"a": 5.7, "b": 8.625, "c": 6.245}, "sites": [["Cu", "4c", 0, 0.3363, 0.25], ["Mg", "4a", 0, 0, 0], ["V", "4c", 0, 0.6436, 0.25], ["O", "8f", 0, 0.2412, 0.5299], ["O", "8g", 0.2479, 0.0231, 0.25]], "relaxed_in": "r²SCAN", "starting_structure": "a calculated one from the Materials Project"}, "ground_state": {"method": "r²SCAN", "program": "our DFT code", "energy_above_hull_meV_per_atom": 19, "magnetic_order": "none"}, "run_times": {"this_property": ["Our DFT code, r²SCAN single point with Bader charges (14 atoms, 294 k-points): 31 s on 4 vCPUs (AMD EPYC)."]}}